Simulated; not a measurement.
{"formula": "Y6FeGe2", "space_group": "P-62m", "property": "electric field gradients and quadrupole couplings", "method": {"name": "r²SCAN", "program": "dft", "known_error": "In our tests on 74 crystals, none a known magnet or with a U, 83 quadrupole couplings lay typically 10% from the measured ones, but small ones can be far off, and in four salts with nearly degenerate d orbitals Fe's Mössbauer splittings were mostly 1.6 to 3 times too large."}, "notes": ["The gradients are for atoms at rest. Vzz is the tensor's principal value of largest size. A coupling is the size of eQVzz/h, for the isotope's tabulated quadrupole moment Q (Stone, IAEA, INDC(NDS)-0833, 2021). A site's number counts its element's sites in the structure's order.", "The gradients are those of the magnetic state, whose order, uneven filling of the orbitals or slight distortion can give a site a gradient or an asymmetry that the structure's symmetry forbids. Where it makes a site's atoms differ, the largest is given. An NQR line leaves out the hyperfine field of that order, which would split it.", "The remaining notes are on the crystal's structure and ground state.", "r²SCAN puts the magnetic metals Cr, Fe and Co too low in energy beside many of their compounds, so one that has been made can seem unstable, most of all where that element is among its competing phases.", "r²SCAN can give a metal moments that are too large, or that the real one lacks, and can choose the wrong order."], "caution": "Some of these results are doubtful; see the notes after them.", "values": {"sites": {"Y1": {"Vzz_1e21_V_per_m2": 0.86, "asymmetry": 0.48}, "Y2": {"Vzz_1e21_V_per_m2": 1.42, "asymmetry": 0.6}, "Fe": {"Vzz_1e21_V_per_m2": -0.15, "asymmetry": 0.0}, "Ge": {"Vzz_1e21_V_per_m2": 1.97, "asymmetry": 0.0, "Vzz_axis": "along c", "isotope": "73Ge", "quadrupole_coupling_size_MHz": 9.34, "highest_NQR_line_MHz": 1.56}}}, "structure": {"cell": {"a": 7.867, "c": 4.309}, "sites": [["Y", "3f", 0.4124, 0, 0], ["Y", "3g", 0.7515, 0, 0.5], ["Fe", "1a", 0, 0, 0], ["Ge", "2d", "1/3", "2/3", 0.5]], "relaxed_in": "r²SCAN", "starting_structure": "a calculated one from the Alexandria database"}, "ground_state": {"method": "r²SCAN", "program": "dft", "energy_above_hull_meV_per_atom": 65, "magnetic_order": "ferrimagnetic"}, "notes_on_the_results": {"notes": ["By Löwdin's projections, Ge's p orbital along the axis of Vzz holds 1.13 electrons, and the two across it 1.15 each on average. These counts move charge from anions to cations, so they compare only between sites with like neighbours, and to about 0.03 electron. In our tests an imbalance of under 0.2 electron followed the gradient poorly.", "At Y1, Y2 and Fe, a coarser mesh of k-points may change the gradient by up to a quarter, or by 0.04 × 10²¹ V/m² where it is small."]}, "run_times": {"this_property": ["r²SCAN single point with electric field gradients, 2 runs (9 atoms, spin-polarised): 50 s (960 k-points) and 1.9 min (2,299 k-points) on 16 vCPUs (AMD EPYC).", "r²SCAN single point (9 atoms, 576 k-points, spin-polarised): 47 s on 16 vCPUs (AMD EPYC).", "Together these used 56 vCPU-minutes."]}}